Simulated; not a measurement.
{"formula": "MgCrP2O7", "space_group": "P-1", "property": "Bader charges", "method": {"name": "r²SCAN+U (U = 1 eV on Cr), with Bader's analysis of the density", "program": "our DFT code", "known_error": "In our tests on over 100 crystals, our DFT code's and VASP's mean charges of an element differed by 0.01 e in the median, and by about 0.3 e at most, in perchlorates, where our DFT code's match a calculation with all the electrons."}, "notes": ["Sites are numbered by element in the order of the structure's list, and are given only where an element's atoms differ by 0.05 e or more.", "A Bader charge is not an oxidation state: in a salt it's usually smaller, and in an alloy it also counts how the atoms share the space.", "Our own script averages the atoms' charges, and gives any maximum of the density on a bond between two like atoms of a non-metal or metalloid to those atoms.", "The remaining notes are on the crystal's structure and ground state.", "In our tests on oxides, the gap in r²SCAN with a U missed measured ones by 0.5 eV on average, and was about as often too wide as too narrow.", "r²SCAN+U can choose the wrong magnetic order, or give one to a crystal that really has none."], "caution": "The crystal's structure or ground state is in some doubt; see the notes after the results.", "structure": {"cell": {"a": 5.408, "b": 6.433, "c": 7.436, "alpha": 80.86, "beta": 87.14, "gamma": 71.9}, "sites": [["Mg", "2i", 0.1694, 0.3438, 0.3553], ["Cr", "2i", 0.2206, 0.8404, 0.823], ["P", "2i", 0.2765, 0.8005, 0.3805], ["P", "2i", 0.3171, 0.3139, 0.9094], ["O", "2i", 0.1046, 0.6528, 0.4301], ["O", "2i", 0.1174, 0.0436, 0.3239], ["O", "2i", 0.1464, 0.5436, 0.8257], ["O", "2i", 0.2013, 0.1346, 0.891], ["O", "2i", 0.3984, 0.3105, 0.1046], ["O", "2i", 0.411, 0.7251, 0.195], ["O", "2i", 0.4778, 0.7741, 0.5219]], "relaxed_in": "r²SCAN+U (U = 1 eV on Cr)", "starting_structure": "a calculated one from the Alexandria database"}, "values": {"mean_charges_e": {"Mg": 1.79, "Cr": 1.54, "P": 3.9, "O": -1.59}, "charges_of_unlike_sites_e": {"O1": -1.62, "O2": -1.58, "O3": -1.57, "O4": -1.56, "O5": -1.56, "O6": -1.63, "O7": -1.61}, "mean_basin_volumes_Å3": {"Mg": 4.8, "Cr": 11.5, "P": 2.7, "O": 14.2}}, "ground_state": {"method": "r²SCAN+U", "program": "our DFT code", "energy_above_hull_meV_per_atom": 11, "magnetic_order": "ferromagnetic", "kind_of_order_is_decided_in_this_method": false}, "notes_on_the_results": {"notes": ["The remaining notes are on the crystal's structure and ground state.", "The magnetic order is undecided, since the lowest states are too close to rank with confidence.", "The gap depends on the order: in r²SCAN+U and on the same k-points, another state, with opposed spins and no net moment, has a gap that is 0.18 eV wider."]}, "run_times": {"this_property": ["Our DFT code, r²SCAN+U single point with Bader charges (22 atoms, 192 k-points, spin-polarised): 70 s on 16 vCPUs (AMD EPYC)."]}}